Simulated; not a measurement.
{"material": "amorphous Y₀.₆Er₀.₄O₁.₅ on SiGe", "family": "amorphous insulators on silicon, germanium and other cubic channels", "design": {"channel": "SiGe", "host": "Y", "guest": "Er", "share": 0.4, "nitrogen": 0}, "what": "one periodic stack of amorphous Y₀.₆Er₀.₄O₁.₅ and SiGe(001), with two interfaces", "formula": "Er18Y28Ge44O85Si44", "method": "A stack is periodic, with two abrupt interfaces on SiGe(001), and has no native oxide, interlayer, hydrogen or fixed charge. The insulator has just enough extra anions to take the electrons of the faces' cut bonds. The channel is an unstrained, ordered cell of eight atoms, and not a random alloy. The insulator was melted and quenched between the faces by the learned potential PET-MAD, with every mass set to 25 u, under restraints that keep the channel whole, its back bonds free of anions, the anions apart and the film unpolarised. Then r²SCAN relaxed it for up to about eight steps at one k-point, with the channel's inner planes held, and lined up the two sides by the potentials at their atoms. The insulator's edges are medians over 6 cells of the glass alone, which PET-MAD quenched and r²SCAN relaxed. They are from PBE0 with 1/ε∞ of exact exchange, in one snapshot of PET-MAD's zero-point and 300 K vibrations. The channel's edges are HSE06's at r²SCAN's lattice, with the valence edge raised as spin–orbit coupling raises r²SCAN's. The code is our DFT code, but for the channel's lattice and spin–orbit shift and the glass's ε∞, which are VASP's.", "check_against_measurements": {"summary": "This method failed its check, against internal photoemission from one group on 12 channels and photoemission from seven groups on silicon. Between channels, a change in the insulator's conduction edge over the channel's valence edge was 0.68 eV off (root mean square), where 0.5 was allowed and predicting no change gives 0.70. A change of insulator was 0.69 eV off for electrons, against 0.64, and 0.87 for holes, against 0.92. Without silica, both were about twice as far off as predicting no change. Against internal photoemission, the conduction edges of insulators other than silica lay 0.5 eV too low on silicon, on average, and 0.5 eV too high on germanium. Barriers for holes were 0.7 eV too high on average, and Al₂O₃'s and HfO₂'s on silicon 0.9 to 2.3 eV too high. Nine of the alloy channels weren't compared, SiGe among them. The channel's gap, which the barrier for electrons subtracts, is unchecked, as are the density, the permittivity and the bonds.", "properties": {}}, "known_limit": "Where our DFT code holds a lanthanide's 4f shell in the core, it uses pslibrary's PAW files with an added f projector. That projector was set by agreement with VASP, so a repeat in VASP isn't wholly independent.", "caveats": ["The potential feels no long-range field, and it sets where the ions near the interface end up, and so the interface's dipole. Melting eight pairs again in r²SCAN moved their mean barriers by up to 0.7 eV, and the standard errors leave that out.", "A stack has a gap if r²SCAN gives it over 0.3 eV at its one k-point. The others are averaged in, and the mean is unsound if they are the majority.", "The learned potential treated Er as Y. DFT has Er with its 4f shell in the core, so the edges leave out any 4f levels.", "By our own rule, a cell is partly crystallised if its cations' strongest Bragg peak is over half a perfect crystal's. Glassy ones have 0.15 to 0.4 of it, and some lie between.", "The hybrid's gaps of these glasses can miss those of real films by about 2 eV either way. Silica's is 9.9 eV against a measured 8.9 (Afanas'ev and Stesmans, 2000)."], "this_stack": {"electron_barrier_ev": 2.132, "hole_barrier_ev": 2.592, "r2scan_gap_at_one_k_point_ev": 0.958}, "mean_of_all_stacks": {"electron_barrier_ev": 1.859, "hole_barrier_ev": 2.867, "percent_with_a_gap": 100.0}, "partly_crystallised": false, "strongest_bragg_peak_of_the_cations": 0.27, "mean_atom_of_the_channel_faces": {"bonds_to_insulator_anions": 2.0, "bonds_to_insulator_cations": 0.0, "bonds_along_the_face": 0.0, "share_with_under_four_bonds": 0.0}, "largest_force_left_ev_angstrom": 0.313, "quench_ps": 13.8, "structure_from_learned_potential": {"lattice_angstrom": [[11.106, 0.0, 0.0], [0.0, 11.106, 0.0], [0.0, 0.0, 32.313]], "sites_fractional": [["Si", 0.0368, 0.0281, 0.4399], ["Ge", 0.2441, 0.24, 0.4306], ["Si", 0.0177, 0.5126, 0.4304], ["Ge", 0.23, 0.7212, 0.4283], ["Si", 0.5163, 0.0066, 0.434], ["Ge", 0.7181, 0.2323, 0.4413], ["Si", 0.5246, 0.513, 0.4303], ["Ge", 0.7394, 0.7324, 0.4231], ["Si", 0.1196, 0.3723, 0.3876], ["Ge", 0.3818, 0.1163, 0.3888], ["Si", 0.1208, 0.881, 0.3912], ["Ge", 0.3814, 0.6178, 0.3868], ["Si", 0.6224, 0.3682, 0.3892], ["Ge", 0.8826, 0.1268, 0.3964], ["Si", 0.62, 0.8792, 0.3866], ["Ge", 0.8876, 0.6195, 0.3845], ["Si", 0.9983, 0.2472, 0.346], ["Ge", 0.2471, 0.9985, 0.3453], ["Si", 0.0054, 0.7552, 0.3445], ["Ge", 0.2468, 0.4966, 0.3443], ["Si", 0.5008, 0.2473, 0.3451], ["Ge", 0.753, 0.0052, 0.3468], ["Si", 0.5017, 0.7502, 0.3442], ["Ge", 0.7471, 0.4963, 0.3447], ["Si", 0.1223, 0.125, 0.3007], ["Ge", 0.3778, 0.375, 0.3007], ["Si", 0.1223, 0.625, 0.3007], ["Ge", 0.3778, 0.875, 0.3007], ["Si", 0.6223, 0.125, 0.3007], ["Ge", 0.8778, 0.375, 0.3007], ["Si", 0.6223, 0.625, 0.3007], ["Ge", 0.8778, 0.875, 0.3007], ["Si", 0.0027, 0.0, 0.2578], ["Ge", 0.2472, 0.25, 0.2578], ["Si", 0.0027, 0.5, 0.2578], ["Ge", 0.2472, 0.75, 0.2578], ["Si", 0.5027, 0.0, 0.2578], ["Ge", 0.7472, 0.25, 0.2578], ["Si", 0.5027, 0.5, 0.2578], ["Ge", 0.7472, 0.75, 0.2578], ["Si", 0.1223, 0.375, 0.2148], ["Ge", 0.3778, 0.125, 0.2148], ["Si", 0.1223, 0.875, 0.2148], ["Ge", 0.3778, 0.625, 0.2148], ["Si", 0.6223, 0.375, 0.2148], ["Ge", 0.8778, 0.125, 0.2148], ["Si", 0.6223, 0.875, 0.2148], ["Ge", 0.8778, 0.625, 0.2148], ["Si", 0.0027, 0.25, 0.1719], ["Ge", 0.2472, 0.0, 0.1719], ["Si", 0.0027, 0.75, 0.1719], ["Ge", 0.2472, 0.5, 0.1719], ["Si", 0.5027, 0.25, 0.1719], ["Ge", 0.7472, 0.0, 0.1719], ["Si", 0.5027, 0.75, 0.1719], ["Ge", 0.7472, 0.5, 0.1719], ["Si", 0.1223, 0.125, 0.1289], ["Ge", 0.3778, 0.375, 0.1289], ["Si", 0.1223, 0.625, 0.1289], ["Ge", 0.3778, 0.875, 0.1289], ["Si", 0.6223, 0.125, 0.1289], ["Ge", 0.8778, 0.375, 0.1289], ["Si", 0.6223, 0.625, 0.1289], ["Ge", 0.8778, 0.875, 0.1289], ["Si", 0.0082, 0.9975, 0.0867], ["Ge", 0.2498, 0.2495, 0.0825], ["Si", 0.0103, 0.4967, 0.0857], ["Ge", 0.2515, 0.7493, 0.0847], ["Si", 0.5003, 0.0032, 0.0868], ["Ge", 0.7483, 0.2498, 0.0896], ["Si", 0.5045, 0.5019, 0.0858], ["Ge", 0.753, 0.7446, 0.0844], ["Si", 0.1295, 0.3805, 0.0387], ["Ge", 0.3861, 0.1265, 0.0393], ["Si", 0.1268, 0.8783, 0.0413], ["Ge", 0.3996, 0.6387, 0.0417], ["Si", 0.6254, 0.3699, 0.0466], ["Ge", 0.8934, 0.1405, 0.0503], ["Si", 0.6256, 0.8816, 0.0467], ["Ge", 0.8948, 0.6227, 0.0418], ["Si", 0.9892, 0.264, 0.9996], ["Ge", 0.2699, 0.9843, 0.9949], ["Si", 0.0335, 0.7329, 0.9979], ["Ge", 0.2551, 0.5304, 0.9995], ["Si", 0.5344, 0.2344, 0.0003], ["Ge", 0.7508, 0.0242, 0.0127], ["Si", 0.5005, 0.7942, 0.9977], ["Ge", 0.7788, 0.4664, 0.0064], ["O", 0.4352, 0.9033, 0.5864], ["O", 0.5601, 0.039, 0.6438], ["Er", 0.0092, 0.9869, 0.938], ["Y", 0.6958, 0.4226, 0.8538], ["O", 0.7769, 0.5215, 0.5517], ["O", 0.6001, 0.1183, 0.4502], ["Er", 0.6394, 0.9341, 0.5911], ["O", 0.2358, 0.2161, 0.7495], ["O", 0.9027, 0.0683, 0.8858], ["O", 0.6454, 0.1395, 0.988], ["O", 0.4989, 0.4549, 0.8802], ["O", 0.5933, 0.6068, 0.6165], ["Er", 0.5207, 0.4181, 0.6151], ["Y", 0.7315, 0.1153, 0.9211], ["O", 0.2546, 0.7004, 0.5646], ["O", 0.6876, 0.6252, 0.885], ["O", 0.6105, 0.2496, 0.5813], ["O", 0.2862, 0.7331, 0.4785], ["Y", 0.3221, 0.5516, 0.517], ["O", 0.666, 0.5168, 0.7975], ["Y", 0.1952, 0.7156, 0.9041], ["Y", 0.3997, 0.8684, 0.7823], ["O", 0.0146, 0.1503, 0.715], ["O", 0.1342, 0.134, 0.8328], ["Y", 0.864, 0.5971, 0.9144], ["O", 0.2684, 0.0618, 0.6698], ["Y", 0.6479, 0.6266, 0.5129], ["O", 0.6287, 0.6162, 0.4401], ["O", 0.7603, 0.2662, 0.801], ["O", 0.864, 0.2305, 0.629], ["Y", 0.2476, 0.0072, 0.8643], ["O", 0.7813, 0.0079, 0.7013], ["Er", 0.8871, 0.4278, 0.6581], ["Y", 0.7259, 0.7012, 0.7955], ["O", 0.301, 0.3011, 0.4774], ["O", 0.7837, 0.0262, 0.5564], ["O", 0.9465, 0.7411, 0.5606], ["O", 0.0379, 0.8804, 0.6448], ["O", 0.7736, 0.7588, 0.4753], ["Y", 0.3738, 0.8481, 0.5233], ["O", 0.4804, 0.2985, 0.9605], ["O", 0.1894, 0.2178, 0.6], ["Y", 0.0785, 0.3584, 0.734], ["O", 0.5208, 0.7344, 0.8123], ["O", 0.7459, 0.8486, 0.8413], ["O", 0.9717, 0.7788, 0.9555], ["O", 0.6263, 0.2071, 0.7192], ["Er", 0.3363, 0.6012, 0.7031], ["Y", 0.6012, 0.9126, 0.6949], ["O", 0.2097, 0.9151, 0.8014], ["O", 0.7258, 0.5235, 0.9589], ["O", 0.4319, 0.9608, 0.8415], ["O", 0.0498, 0.8714, 0.7328], ["O", 0.2158, 0.6667, 0.8355], ["O", 0.4215, 0.4179, 0.5563], ["O", 0.9474, 0.4664, 0.47], ["O", 0.2432, 0.7215, 0.6519], ["O", 0.326, 0.5093, 0.9507], ["Er", 0.3772, 0.1087, 0.6112], ["O", 0.256, 0.4328, 0.8556], ["O", 0.2165, 0.9928, 0.9431], ["O", 0.3578, 0.1875, 0.8696], ["O", 0.3531, 0.5118, 0.6391], ["Y", 0.8609, 0.8714, 0.5217], ["O", 0.4722, 0.6819, 0.5349], ["O", 0.5738, 0.7583, 0.9569], ["O", 0.3629, 0.1459, 0.5438], ["O", 0.0891, 0.8815, 0.8835], ["Y", 0.609, 0.3716, 0.756], ["Y", 0.4918, 0.2757, 0.5181], ["Y", 0.97, 0.4782, 0.5369], ["O", 0.2899, 0.768, 0.7373], ["O", 0.6976, 0.7821, 0.5531], ["Y", 0.9276, 0.9058, 0.8384], ["O", 0.8239, 0.9868, 0.9664], ["Y", 0.642, 0.6165, 0.6848], ["O", 0.8454, 0.6283, 0.6658], ["O", 0.4497, 0.256, 0.6526], ["O", 0.4662, 0.9951, 0.7383], ["O", 0.1519, 0.6527, 0.9828], ["O", 0.6624, 0.2468, 0.8801], ["O", 0.173, 0.4357, 0.5424], ["O", 0.7253, 0.8325, 0.6405], ["O", 0.9508, 0.7033, 0.8108], ["O", 0.6027, 0.0115, 0.8944], ["O", 0.0865, 0.3509, 0.6652], ["Er", 0.7882, 0.6677, 0.5997], ["O", 0.4904, 0.4749, 0.4775], ["Er", 0.4161, 0.7062, 0.6114], ["Y", 0.0963, 0.7198, 0.6031], ["O", 0.055, 0.5933, 0.9001], ["Er", 0.5702, 0.8298, 0.8751], ["Er", 0.5355, 0.1391, 0.8431], ["O", 0.8826, 0.3605, 0.7217], ["Y", 0.2641, 0.2778, 0.8138], ["O", 0.135, 0.132, 0.4564], ["Er", 0.1051, 0.0553, 0.766], ["Er", 0.2009, 0.8806, 0.6849], ["Y", 0.6668, 0.2058, 0.6529], ["Er", 0.1756, 0.2366, 0.53], ["O", 0.7165, 0.7629, 0.7311], ["O", 0.488, 0.7449, 0.6785], ["O", 0.0573, 0.346, 0.8036], ["O", 0.3802, 0.868, 0.9859], ["Y", 0.7974, 0.2187, 0.555], ["O", 0.1716, 0.5403, 0.7462], ["O", 0.0357, 0.1742, 0.9648], ["Y", 0.0642, 0.518, 0.8388], ["O", 0.505, 0.5126, 0.7234], ["O", 0.0223, 0.5292, 0.6064], ["Y", 0.4006, 0.5852, 0.8375], ["Y", 0.5418, 0.577, 0.932], ["Er", 0.8241, 0.1641, 0.741], ["Y", 0.1284, 0.7304, 0.7747], ["O", 0.4658, 0.2743, 0.7919], ["O", 0.4621, 0.9382, 0.4729], ["Er", 0.9285, 0.2246, 0.8371], ["O", 0.6847, 0.4105, 0.6597], ["O", 0.1272, 0.6021, 0.4448], ["Y", 0.8818, 0.8399, 0.6882], ["O", 0.4088, 0.6953, 0.8928], ["O", 0.9845, 0.9646, 0.48], ["O", 0.7057, 0.276, 0.4943], ["O", 0.9233, 0.0613, 0.7941], ["O", 0.8876, 0.4379, 0.8697], ["Er", 0.4042, 0.1676, 0.7138], ["Y", 0.3588, 0.3494, 0.9091], ["Er", 0.1954, 0.4189, 0.6124], ["O", 0.8842, 0.358, 0.9837], ["O", 0.9777, 0.2827, 0.5416], ["Er", 0.051, 0.1611, 0.6483]]}, "structure_after_r2scan": {"lattice_angstrom": [[11.106, 0.0, 0.0], [0.0, 11.106, 0.0], [0.0, 0.0, 32.313]], "sites_fractional": [["Si", 0.0245, 0.0264, 0.4384], ["Ge", 0.2344, 0.2365, 0.4305], ["Si", 0.0152, 0.5094, 0.4281], ["Ge", 0.222, 0.7225, 0.4256], ["Si", 0.514, 0.0009, 0.4315], ["Ge", 0.708, 0.2317, 0.4388], ["Si", 0.5124, 0.5129, 0.4282], ["Ge", 0.7311, 0.7279, 0.4222], ["Si", 0.1161, 0.3678, 0.3865], ["Ge", 0.3775, 0.1172, 0.3895], ["Si", 0.1132, 0.8802, 0.3903], ["Ge", 0.3748, 0.6213, 0.3852], ["Si", 0.6131, 0.3668, 0.3884], ["Ge", 0.8768, 0.1303, 0.3957], ["Si", 0.6155, 0.8724, 0.385], ["Ge", 0.8829, 0.6198, 0.3845], ["Si", 0.9954, 0.245, 0.3448], ["Ge", 0.2447, 0.9968, 0.3452], ["Si", 0.0015, 0.7533, 0.3437], ["Ge", 0.2438, 0.494, 0.3436], ["Si", 0.4965, 0.2447, 0.3442], ["Ge", 0.7501, 0.0029, 0.3466], ["Si", 0.4989, 0.747, 0.3425], ["Ge", 0.7439, 0.4938, 0.3446], ["Si", 0.1223, 0.125, 0.3007], ["Ge", 0.3778, 0.375, 0.3007], ["Si", 0.1223, 0.625, 0.3007], ["Ge", 0.3778, 0.875, 0.3007], ["Si", 0.6223, 0.125, 0.3007], ["Ge", 0.8778, 0.375, 0.3007], ["Si", 0.6223, 0.625, 0.3007], ["Ge", 0.8778, 0.875, 0.3007], ["Si", 0.0027, 0.0, 0.2578], ["Ge", 0.2472, 0.25, 0.2578], ["Si", 0.0027, 0.5, 0.2578], ["Ge", 0.2472, 0.75, 0.2578], ["Si", 0.5027, 0.0, 0.2578], ["Ge", 0.7472, 0.25, 0.2578], ["Si", 0.5027, 0.5, 0.2578], ["Ge", 0.7472, 0.75, 0.2578], ["Si", 0.1223, 0.375, 0.2148], ["Ge", 0.3778, 0.125, 0.2148], ["Si", 0.1223, 0.875, 0.2148], ["Ge", 0.3778, 0.625, 0.2148], ["Si", 0.6223, 0.375, 0.2148], ["Ge", 0.8778, 0.125, 0.2148], ["Si", 0.6223, 0.875, 0.2148], ["Ge", 0.8778, 0.625, 0.2148], ["Si", 0.0027, 0.25, 0.1719], ["Ge", 0.2472, 0.0, 0.1719], ["Si", 0.0027, 0.75, 0.1719], ["Ge", 0.2472, 0.5, 0.1719], ["Si", 0.5027, 0.25, 0.1719], ["Ge", 0.7472, 0.0, 0.1719], ["Si", 0.5027, 0.75, 0.1719], ["Ge", 0.7472, 0.5, 0.1719], ["Si", 0.1223, 0.125, 0.1289], ["Ge", 0.3778, 0.375, 0.1289], ["Si", 0.1223, 0.625, 0.1289], ["Ge", 0.3778, 0.875, 0.1289], ["Si", 0.6223, 0.125, 0.1289], ["Ge", 0.8778, 0.375, 0.1289], ["Si", 0.6223, 0.625, 0.1289], ["Ge", 0.8778, 0.875, 0.1289], ["Si", 0.0051, 0.001, 0.0857], ["Ge", 0.246, 0.2515, 0.0821], ["Si", 0.0072, 0.5005, 0.0839], ["Ge", 0.2547, 0.748, 0.0847], ["Si", 0.4978, 0.0034, 0.0852], ["Ge", 0.7491, 0.2467, 0.0895], ["Si", 0.5016, 0.5039, 0.0852], ["Ge", 0.75, 0.749, 0.0836], ["Si", 0.1252, 0.3811, 0.036], ["Ge", 0.3771, 0.1259, 0.0379], ["Si", 0.1295, 0.8777, 0.0431], ["Ge", 0.3976, 0.6386, 0.0378], ["Si", 0.6199, 0.365, 0.048], ["Ge", 0.889, 0.1405, 0.0457], ["Si", 0.6218, 0.8814, 0.0428], ["Ge", 0.8911, 0.6303, 0.0391], ["Si", 0.9773, 0.2749, 0.9952], ["Ge", 0.2581, 0.9839, 0.9924], ["Si", 0.043, 0.7399, 0.9972], ["Ge", 0.2562, 0.525, 0.9951], ["Si", 0.5282, 0.2335, 0.0001], ["Ge", 0.7455, 0.0243, 0.0074], ["Si", 0.4933, 0.7994, 0.9922], ["Ge", 0.7642, 0.4728, 0.0095], ["O", 0.4124, 0.9018, 0.5848], ["O", 0.5379, 0.0426, 0.6388], ["Er", 0.9903, 0.0051, 0.9328], ["Y", 0.6725, 0.4166, 0.8448], ["O", 0.7588, 0.5257, 0.5494], ["O", 0.6175, 0.0973, 0.444], ["Er", 0.6137, 0.9315, 0.5885], ["O", 0.2086, 0.214, 0.7445], ["O", 0.8723, 0.0819, 0.8808], ["O", 0.6379, 0.1395, 0.9858], ["O", 0.4814, 0.4767, 0.8724], ["O", 0.5675, 0.6053, 0.6131], ["Er", 0.4909, 0.4211, 0.6155], ["Y", 0.7, 0.1298, 0.9157], ["O", 0.2304, 0.7023, 0.5614], ["O", 0.6911, 0.5871, 0.8842], ["O", 0.5903, 0.2648, 0.5804], ["O", 0.2698, 0.7399, 0.4766], ["Y", 0.2994, 0.5571, 0.5152], ["O", 0.6628, 0.5117, 0.7871], ["Y", 0.1487, 0.7331, 0.9051], ["Y", 0.3767, 0.8636, 0.7764], ["O", 0.9875, 0.154, 0.7118], ["O", 0.1123, 0.1346, 0.8264], ["Y", 0.8444, 0.5287, 0.918], ["O", 0.2522, 0.0581, 0.6683], ["Y", 0.6249, 0.627, 0.5115], ["O", 0.6215, 0.61, 0.4383], ["O", 0.7335, 0.2467, 0.8012], ["O", 0.8385, 0.2391, 0.6261], ["Y", 0.2259, 0.0073, 0.8572], ["O", 0.7613, 0.0126, 0.6958], ["Er", 0.8559, 0.4298, 0.6573], ["Y", 0.7009, 0.7042, 0.7903], ["O", 0.284, 0.2989, 0.478], ["O", 0.7518, 0.0305, 0.555], ["O", 0.9193, 0.7512, 0.5609], ["O", 0.0163, 0.8825, 0.6416], ["O", 0.7582, 0.7562, 0.4747], ["Y", 0.3568, 0.854, 0.5209], ["O", 0.4801, 0.2896, 0.958], ["O", 0.1622, 0.2205, 0.5997], ["Y", 0.0518, 0.3584, 0.7308], ["O", 0.4904, 0.7284, 0.81], ["O", 0.7049, 0.8471, 0.8373], ["O", 0.0034, 0.8108, 0.9558], ["O", 0.607, 0.2006, 0.716], ["Er", 0.3051, 0.6051, 0.6983], ["Y", 0.578, 0.9193, 0.6911], ["O", 0.1895, 0.9156, 0.7959], ["O", 0.6887, 0.5214, 0.9643], ["O", 0.4123, 0.9612, 0.8344], ["O", 0.03, 0.8782, 0.7273], ["O", 0.1696, 0.6633, 0.8325], ["O", 0.4046, 0.4288, 0.5553], ["O", 0.9457, 0.4674, 0.4685], ["O", 0.2203, 0.7245, 0.648], ["O", 0.3304, 0.4925, 0.9475], ["Er", 0.3549, 0.1091, 0.6122], ["O", 0.2398, 0.4269, 0.8529], ["O", 0.1966, 0.9963, 0.9416], ["O", 0.343, 0.1837, 0.8594], ["O", 0.3226, 0.5127, 0.6359], ["Y", 0.8365, 0.8777, 0.5201], ["O", 0.4494, 0.6859, 0.5333], ["O", 0.557, 0.7662, 0.9487], ["O", 0.3418, 0.1531, 0.5456], ["O", 0.0599, 0.8963, 0.878], ["Y", 0.5917, 0.3819, 0.7424], ["Y", 0.47, 0.2841, 0.5191], ["Y", 0.9498, 0.4744, 0.5353], ["O", 0.261, 0.7678, 0.7328], ["O", 0.6739, 0.7836, 0.5509], ["Y", 0.8873, 0.9082, 0.8354], ["O", 0.8054, 0.9954, 0.9579], ["Y", 0.6139, 0.6288, 0.6802], ["O", 0.8185, 0.6268, 0.6618], ["O", 0.4262, 0.2562, 0.652], ["O", 0.4454, 0.997, 0.7357], ["O", 0.1495, 0.6483, 0.9784], ["O", 0.5937, 0.2598, 0.877], ["O", 0.1536, 0.4329, 0.5421], ["O", 0.7003, 0.8317, 0.6372], ["O", 0.9086, 0.7365, 0.7987], ["O", 0.5841, 0.0204, 0.8853], ["O", 0.0508, 0.3544, 0.662], ["Er", 0.7659, 0.6708, 0.5965], ["O", 0.4703, 0.479, 0.475], ["Er", 0.3904, 0.7077, 0.6078], ["Y", 0.0731, 0.7219, 0.6004], ["O", 0.0166, 0.5952, 0.8991], ["Er", 0.5338, 0.8421, 0.8705], ["Er", 0.5188, 0.1365, 0.8322], ["O", 0.85, 0.3571, 0.7195], ["Y", 0.2463, 0.2771, 0.8077], ["O", 0.1266, 0.1262, 0.4547], ["Er", 0.0797, 0.0536, 0.7612], ["Er", 0.1776, 0.8821, 0.6812], ["Y", 0.644, 0.2068, 0.6497], ["Er", 0.1574, 0.2398, 0.5304], ["O", 0.6861, 0.7715, 0.7264], ["O", 0.4608, 0.7547, 0.6727], ["O", 0.0372, 0.3482, 0.7994], ["O", 0.3732, 0.8745, 0.9813], ["Y", 0.7733, 0.2223, 0.5528], ["O", 0.144, 0.5424, 0.7381], ["O", 0.0153, 0.1895, 0.9578], ["Y", 0.0576, 0.4999, 0.8423], ["O", 0.4756, 0.5224, 0.7169], ["O", 0.9997, 0.5314, 0.6032], ["Y", 0.3602, 0.5978, 0.8385], ["Y", 0.5291, 0.5807, 0.9287], ["Er", 0.7994, 0.162, 0.7386], ["Y", 0.0952, 0.7315, 0.7706], ["O", 0.4416, 0.2688, 0.7796], ["O", 0.4564, 0.9419, 0.472], ["Er", 0.9129, 0.2193, 0.8326], ["O", 0.6542, 0.4116, 0.6632], ["O", 0.13, 0.594, 0.4414], ["Y", 0.8595, 0.8452, 0.6847], ["O", 0.3667, 0.7154, 0.8904], ["O", 0.9669, 0.9654, 0.4784], ["O", 0.6828, 0.2744, 0.4917], ["O", 0.9009, 0.0579, 0.789], ["O", 0.8682, 0.3946, 0.8685], ["Er", 0.3845, 0.1702, 0.7142], ["Y", 0.3839, 0.334, 0.9016], ["Er", 0.1651, 0.4201, 0.6111], ["O", 0.8753, 0.3767, 0.9789], ["O", 0.9574, 0.2793, 0.5393], ["Er", 0.0191, 0.1689, 0.6457]]}, "definitions": "The barrier for holes is the channel's valence edge less the insulator's, and that for electrons is the insulator's conduction edge less the channel's. By our own rule, the glass's valence edge passes over one filled level for every 20 anions, which in oxides usually puts it 0.2 to 0.7 eV under the highest, and with nitrogen can put it further. Its conduction edge passes over up to as many empty levels that are spread over fewer than ten atoms.", "run_times": ["r²SCAN and HSE06 on the channel's crystal in our DFT code (8 atoms): 40 s on 16 vCPUs (AMD EPYC).", "melt, quench and vibrations of the glass with PET-MAD, 6 runs (100 atoms): 2,174 to 2,250 s each on 4 vCPUs (AMD EPYC).", "r²SCAN relaxation of the glass in our DFT code, 6 runs (100 atoms): 109 to 441 s each on 16 vCPUs (AMD EPYC, Intel Xeon).", "levels of the glass in our DFT code, once with HSE06 and twice with dielectric-dependent PBE0, 6 runs (100 atoms): 219 to 550 s each on 16 vCPUs (AMD EPYC, Intel Xeon).", "melt and quench of the insulator on the channel with PET-MAD, 10 runs (219 atoms): 588 to 1,283 s each on 16 vCPUs (AMD EPYC, Intel Xeon).", "r²SCAN relaxation of the stack in our DFT code, 10 runs (219 atoms): 233 to 487 s each on 16 vCPUs (AMD EPYC, Intel Xeon)."]}